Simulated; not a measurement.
{"formula": "FrH2Cl3", "space_group": "C2/c", "property": "band gap", "method": {"name": "HSE06, without phonons or spin–orbit coupling, but for the values that name the coupling", "program": "dft"}, "notes": ["The change that spin–orbit coupling makes to the gap is from HSE06 made self-consistent with it.", "The remaining notes are on the crystal's structure and ground state.", "Nearly all the compounds of Fr from which the hull is built are copies of like elements' compounds, so a missing competing phase is likelier than usual."], "caution": "The crystal's structure or ground state is in some doubt; see the notes after the results.", "values": {"band_gap_eV": 6.56, "gap_type": "direct", "valence_top_at": "Γ", "conduction_bottom_at": "Γ", "least_direct_gap_eV": 6.56, "band_gap_with_spin_orbit_eV": 6.55, "least_direct_gap_with_spin_orbit_eV": 6.55}, "structure": {"cell": {"a": 11.575, "b": 8.16, "c": 7.394, "beta": 123.17}, "sites": [["Fr", "4e", 0, 0.2014, 0.25], ["H", "8f", 0.127, 0.3724, 0.7603], ["Cl", "4e", 0, 0.7709, 0.25], ["Cl", "8f", 0.2082, 0.4788, 0.731]], "relaxed_in": "r²SCAN+rVV10", "starting_structure": "a guess, made by putting other elements into another crystal's structure, with its cell estimated from like compounds, by learned potentials and a fit to DFT's volumes"}, "ground_state": {"method": "r²SCAN+rVV10", "program": "dft", "energy_above_hull_meV_per_atom": 0, "band_gap_eV": 5.83, "band_gap_with_spin_orbit_eV": 5.83, "magnetic_order": "none"}, "notes_on_the_results": {"notes": ["The remaining notes are on the crystal's structure and ground state.", "The crystal's relaxation moved far from the starting structure."], "on_the_method": {"known_error": "In our tests on 19 halides to which it gave over 6 eV, HSE06 was 2 eV narrower than the measured gap on average."}}, "run_times": {"this_property": ["HSE06 single point with band energies (12 atoms, 3×3×3 k-mesh, bands at 5 k-points): 9 s on 16 vCPUs (AMD EPYC).", "HSE06 single point (12 atoms, 16 k-points): 8 s on 16 vCPUs (AMD EPYC).", "HSE06+SOC single point (12 atoms, 16 k-points): 2.2 min on 32 vCPUs (AMD EPYC).", "Together these used 75 vCPU-minutes."]}}